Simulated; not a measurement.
{"formula": "NiGa2", "space_group": "I4/mmm", "property": "phonon-limited electrical resistivity", "method": {"name": "Harmonic phonons and their coupling to the electrons by linear response in r²SCAN, without spin–orbit coupling, and then the Boltzmann equation, whose result our own script scales to the converged plasma energy", "program": "dft", "known_error": "In our tests it gave 0.35 to 1.6 times the measured resistivities of 37 compounds, and typically 0.85 times."}, "notes": ["The mesh of phonons stands for a supercell 11 Å wide. The electrons' smearing of 0.4 eV, with which the phonons were calculated, can hide a weak charge-density wave. For the sums over the Fermi surface, the phonons and their coupling were interpolated onto a much denser mesh.", "The resistivity that is given without an axis is the inverse of the conductivity's mean over directions, the mean free path is a mean too, and the plasma energy a root mean square.", "In our tests on 20 superconductors, λ in r²SCAN was typically 1.5 times the value inferred from experiment."], "caution": "Some of these results are doubtful; see the notes after them.", "structure": {"cell": {"a": 3.986, "c": 11.192}, "sites": [["Ni", "4e", 0, 0, 0.1188], ["Ga", "4c", 0, 0.5, 0], ["Ga", "4d", 0, 0.5, 0.25]], "relaxed_in": "r²SCAN", "starting_structure": "a calculated one from the Alexandria database"}, "values": {"resistivity_300K_microohm_cm": 9.7, "resistivity_by_axis_300K_microohm_cm": {"a": 8.7, "c": 12}, "resistivity_rise_300K_percent_per_K": 0.36, "resistivity_77K_microohm_cm": 1.6, "resistivity_of_8nm_wire_along_best_of_three_axes_300K_microohm_cm": 17, "current_weighted_mean_free_path_300K_nm": 11, "drude_lifetime_300K_fs": 11, "electronic_thermal_conductivity_by_wiedemann_franz_300K_W_per_m_K": 76, "plasma_energy_eV": 6.7, "plasma_energy_by_axis_eV": {"a": 7.2, "c": 5.8}, "root_mean_square_fermi_speed_1e6_m_per_s": 0.86, "states_of_both_spins_at_fermi_level_per_eV_per_atom": 0.35, "electron_phonon_coupling_lambda": 0.39, "transport_electron_phonon_coupling": 0.39, "phonon_energy_below_which_half_of_the_transport_coupling_lies_meV": 15, "phonon_energy_below_which_half_of_the_resistivity_at_77K_lies_meV": 14}, "ground_state": {"method": "r²SCAN", "program": "dft", "energy_above_hull_meV_per_atom": 30, "magnetic_order": "none"}, "notes_on_the_results": {"notes": ["In μΩ cm, the resistivity is 1207 times the transport coupling, λ_tr, over the square of the plasma energy in eV, times 0.96 for how fully 300 K excites the phonons, and times 0.95 for the rest: the current favours the states that scatter least, and the bands change within kT of the Fermi level. The rise with temperature and the value at 77 K are by Ziman's formula, which at 77 K lay 10 to 80% above the full Boltzmann equation in our tests.", "The wire is a square one along a, the best of three directions at right angles, whose walls scatter every electron diffusely. Wires in other directions may differ: in our two tests on cubic metals, they gave up to 7% more in NiAl, and about twice as much in ReO₃.", "The mean free path isn't scaled to the converged plasma energy, and its convergence with the mesh for the Fermi surface wasn't checked. With an eighth of the points on the mesh for the Fermi surface, the resistivity comes out within 1%, and the wire's differs by under 1%. The full mesh's density of states is within 3% of the converged one. The phonons' own mesh wasn't refined. At q = (0.5, 0, 0.5) in the reciprocal axes of the cell that is given, where a distortion would double the primitive cell, the phonons are merely interpolated, so an instability there could be missed."]}, "run_times": {"this_property": ["r²SCAN single point, 2 runs (6 atoms): 6 s (100 k-points) and 9 s (972 k-points) on 4 vCPUs (Intel Xeon).", "r²SCAN relaxation (6 atoms, 512 k-points, 5 steps): 12 s on 4 vCPUs (Intel Xeon).", "r²SCAN DFPT electron–phonon coupling with its ground state, Boltzmann resistivity and Eliashberg equations (6 atoms, 432 k-points, 16-point q-mesh, 8,192-point fine k- and q-mesh): 48 min on 60 vCPUs (AMD EPYC).", "Together these used 48 vCPU-hours."]}}